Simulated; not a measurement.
{"reaction": "[Cu(H₂O)₆]²⁺ + C₆H₅N₃ ⇌ [Cu(C₆H₅N₃)(H₂O)₅]²⁺ + H₂O", "what": "Binding of C₆H₅N₃, to give Cu(II) with 1 × benzotriazole, at a net charge of +2", "ligand": {"name": "benzotriazole", "as_a_neutral_molecule": "C₆H₅N₃", "SMILES_without_its_movable_protons,_and_with_its_donors_numbered": "c12ccccc1[n-:1][n:2][n:3]2"}, "about": "An equilibrium in water at 25 °C and infinite dilution, of the sort that decides what wet etches, cleans and polishes dissolve and keep in solution. A complex here has one central atom, and is given in its lowest form found, with whatever number of bound waters that has. Ions and ligands are crossed to fill series, so many of these species would really precipitate, polymerise or react further, or form too slowly to be seen, and none of that is considered.", "series": ["Binding of C₆H₅N₃, to give M(II) with 1 × benzotriazole, at a net charge of +2", "Binding of L, with a charge of 0, to give Cu(II) with 1 × L, at a net charge of +2", "Binding of C₆H₅N₃, to give Cu(II) with n × benzotriazole, at a net charge of +2"], "method": {"solvent": "There are two models of the water, both inside a continuum. The fuller one gives each solute 12 explicit outer waters, beyond any that are bound to its centre. The other has no outer waters. The continuum has no hydrogen bonds, and hydrates small or highly charged ions too weakly, so without outer waters a reaction that neutralises charge is often too favourable by many powers of ten.", "structures": "The learned potential OrbMol-v2, with a cheap continuum and corrections from DFT, searched the number of bound waters, the donors, the protons' places, the shape and the conformation. The lowest forms were then relaxed in B3LYP-D4 by PySCF, in C-PCM water with SMD's radii, with def2-SVP on H to F, def2-TZVP on heavier atoms (less the main groups' f functions), and diffuse functions on N, chalcogens and halogens. They were ranked by their free energy in ωB97M-V, the main method, less 8 kJ/mol for each bound water, which is our estimate of its gain from outer waters. The lowest was given outer waters, as were any close second and any likely form with one or two more bound waters, which may last only among outer ones. The lowest of those was then taken, by that method and the potential's vibrations, or by DFT's own where those were in doubt. It's used in every method. The model with no outer waters uses the form from which that cluster was begun, which needn't be its own lowest. Except under its clusters, a species is described below as it is with no outer waters.", "outer_waters": "The learned potential searched about 250 arrangements of the outer waters on that form, and B3LYP-D4 relaxed the whole of the likeliest cluster in which the solute keeps its protons and ligands. Its vibrations are from one-sided differences of DFT's forces, less the potential's estimate of their anharmonic error. A solute X has the chemical potential of X(H₂O)₁₂, less that of (H₂O)₁₂ at a twelfth of the liquid's concentration. One minimum so stands for the liquid's many arrangements. Bound waters may come off as it relaxes, which leaves more than 12 outer ones, and those further ones are subtracted at water's own chemical potential. The solute's conformation isn't searched again among the waters, so it may keep an inner hydrogen bond that they would really open. A free ligand, or an ion with only water's ligands, usually has the mean of two or three independent searches. Any CCSD(T) value with outer waters is ωB97M-V's, plus what CCSD(T) changes in the reaction without them, in which each proton is for this counted as H₃O⁺ less H₂O. There is none if a species has another form among the waters.", "free_energies": "All methods share the terms for nuclear motion: a rigid rotor with B3LYP-D4's unscaled harmonic vibrations, from differences of its forces, with Grimme's free-rotor entropy for modes under about 100 cm⁻¹. Small imaginary wavenumbers, which waters' nearly free turns often give, count as real. The terms include the spin's multiplicity and the symmetry number, which for a complex and its clusters is that of its donors on the nearest ideal polyhedron, halved if it's chiral and its ligand isn't. A linear complex has the whole molecule's, if that is larger. Other forms, conformers and orbital degeneracy aren't counted. Solutes are at 1 mol/L, and water is the pure liquid.", "energies": "Final energies are single points by PySCF, in the def2-TZVPD basis with density fitting, in SMD's continuum of water at 25 °C, with SMD18's radii for Br and I and at least 2 Å for each metal. Elements past Kr have def2's scalar-relativistic core potentials, and there is no other relativity, no spin–orbit coupling and no counterpoise correction. The second continuum is C-PCM, with 1.2 times the van der Waals radii (1.32 Å for H, and at least 2.4 Å for metals) and no surface tensions. The values in a vacuum are on the same structures. There most ions with two or more negative charges don't bind their last electrons, which only the basis holds in. Open shells are unrestricted. Several fillings of the centre's open shell were tried where its levels lie close.", "water": "With outer waters, a water molecule's chemical potential is the step from (H₂O)₁₂ to (H₂O)₁₃, by the means of about 16 searches of each. Without them, it's that of one molecule in the continuum, at 55.34 mol/L.", "properties": "Charges, spins and Wiberg's bond orders are of ωB97M-V's orbitals in SMD, in intrinsic atomic orbitals that are built on the free atoms' Hartree–Fock orbitals. The frontier levels are that calculation's too, where the lowest empty one is often a diffuse state, and the dipole is about the centre of mass.", "tests": "Of 464 species that were searched again with twice the starts, 13 came out over 14 kJ/mol lower with outer waters, which is 2.5 powers of ten in a constant, and 13 as much higher. The largest fall was 25 kJ/mol. Of 925 searches of outer waters on ions that had several, 1 ended over 25 kJ/mol above their middle one, or the lower of two. Such a stray is left out, but wouldn't be noticed in a complex with a ligand, which nearly always has only one. In 189 reactions with no outer waters, ωB97M-V/def2-QZVPPD was 2.9 kJ/mol from the main method on average (4.2% of their free energies' mean size). In 189 reactions with no outer waters, ωB97M-V by Psi4 was 0.9 kJ/mol from the main method on average (1.3% of their free energies' mean size).", "runs": "The runs below include those on rival forms, whose warnings needn't apply to the forms that are used."}, "doubts": ["Some of these results are doubtful; see the notes after them."], "results": [{"model": "with 12 outer waters", "equation": "[Cu(H₂O)₆]²⁺ + C₆H₅N₃ ⇌ [Cu(C₆H₅N₃)(H₂O)₅]²⁺ + H₂O", "known_error": "Against 553 binding constants that were measured, or follow from measured constants, ωB97M-V's values with 12 outer waters were 2.5 powers of ten off on average (50% of their mean size), with a mean error of +1.8. The other methods' average misses were: PBE0-D3(BJ) 3.3, r²SCAN-D4 2.9, CCSD(T) 2.5 (on 131). Between like-charged cases that differ only in the ion or the ligand, the 2741 changes were off by 67% of their measured mean size, and 92% of the 1754 of a power of ten or more had the right sign. Within one oxidation state, the 2708 changes were off by 67% of their measured mean size, and 92% of the 1736 of a power of ten or more had the right sign. The check of ωB97M-V, whose marks were 2 powers of ten, 50% and 85%, was missed. For the 270 with a ligand that we class, like this one, as binding by one donor, the mean error was +0.3, with a standard deviation of 1.9. For the 78 with this case's charges, the mean error was +2.4, with a standard deviation of 1.8. For the 59 with this ion, the mean error was +2.8, with a standard deviation of 2.0. Too few have this ligand to give an error for those.", "scatter": "Independent searches of one solute's outer waters scatter by about 6 kJ/mol, which here is a standard deviation of about 1.3 in the value.", "log₁₀ K of binding": {"ωB97M-V": 2.4, "PBE0-D3(BJ)": 2.1, "r²SCAN-D4": 1.5}, "agreement": "The 3 methods agree in sign, and span 0.9, or 37% of ωB97M-V's value. They share the structures and the model of the water, whose errors aren't in that spread."}, {"model": "with no outer waters", "equation": "[Cu(H₂O)₆]²⁺ + C₆H₅N₃ ⇌ [Cu(C₆H₅N₃)(H₂O)₅]²⁺ + H₂O", "known_error": "Against 553 binding constants that were measured, or follow from measured constants, ωB97M-V's values with no outer waters were 9.3 powers of ten off on average (185% of their mean size), with a mean error of +9.3. The other methods' average misses were: PBE0-D3(BJ) 10.0, r²SCAN-D4 10.1, LC-ωPBE-D3(BJ) 10.4, CCSD(T) 9.1 (on 188). Between like-charged cases that differ only in the ion or the ligand, the 2741 changes were off by 121% of their measured mean size, and 93% of the 1754 of a power of ten or more had the right sign. Within one oxidation state, the 2708 changes were off by 120% of their measured mean size, and 93% of the 1736 of a power of ten or more had the right sign. The check of ωB97M-V, whose marks were 2 powers of ten, 50% and 85%, was missed. For the 270 with a ligand that we class, like this one, as binding by one donor, the mean error was +6.9, with a standard deviation of 5.1. For the 78 with this case's charges, the mean error was +4.3, with a standard deviation of 3.5. For the 59 with this ion, the mean error was +9.6, with a standard deviation of 5.4. Too few have this ligand to give an error for those.", "log₁₀ K of binding": {"ωB97M-V": 2.6, "PBE0-D3(BJ)": 3.3, "r²SCAN-D4": 3.4, "LC-ωPBE-D3(BJ)": 4.2}, "agreement": "The 4 methods agree in sign, and span 1.6, or 62% of ωB97M-V's value. They share the structures and the model of the water, whose errors aren't in that spread.", "in_another_continuum": {"ωB97M-V in C-PCM": 2.9}}], "free_energy's_parts_kJ_per_mol": {"ωB97M-V energy in a vacuum": -165.1, "ωB97M-V SMD solvation": 130.1, "B3LYP-D4 nuclear motion, with spin and symmetry": 20.4, "total with no outer waters": -14.7, "ωB97M-V change to the model with outer waters": 0.8, "total with 12 outer waters": -13.8}, "species": [{"species": "[Cu(H₂O)₆]²⁺", "spin": "doublet", "spins_tried": ["doublet"], "ωB97M-V_⟨S²⟩": 0.751, "coordination_number": 6, "shape": "octahedral", "bonds_to_the_centre": [{"donor": "H₂O", "B3LYP-D4_lengths_Å": [2.022, 2.025, 2.027, 2.028, 2.302, 2.309], "ωB97M-V_bond_orders": [0.18, 0.18, 0.18, 0.18, 0.07, 0.07]}], "ωB97M-V_charges_e": {"Cu": 1.49, "H₂O, on average": 0.09}, "ωB97M-V_spin_on_the_centre": 0.81, "most_positive_proton": {"on": "O", "ωB97M-V_charge_e": 0.442, "B3LYP-D4_bond_length_Å": 0.973}, "ωB97M-V_levels_eV": {"highest filled": -11.1, "lowest empty": -1.126}, "ωB97M-V_dipole_D": 3.8, "ωB97M-V_SMD_solvation_energy_kJ_per_mol": -919.8, "B3LYP-D4_zero_point_energy_kJ_per_mol": 385.2, "B3LYP-D4_symmetric_stretch_of_the_bonds_to_the_centre_cm⁻¹": 373, "symmetry_number": 24, "searched": {"relaxations by the learned potential": 264, "constitutions ranked by DFT": 8, "forms that DFT began to relax": 6}, "other_forms": [{"form": "[Cu(H₂O)₅]²⁺", "spin": "doublet", "shape": "square pyramidal", "donors": {"H₂O": 5}, "free_energy_above_it_with_no_outer_waters_kJ_per_mol": {"ωB97M-V": 5.5, "PBE0-D3(BJ)": 2.9, "r²SCAN-D4": 5.8, "LC-ωPBE-D3(BJ)": -0.2}}, {"form": "[Cu(H₂O)₄]²⁺", "spin": "doublet", "shape": "square planar", "donors": {"H₂O": 4}, "free_energy_above_it_with_no_outer_waters_kJ_per_mol": {"ωB97M-V": 33.1, "PBE0-D3(BJ)": 29.0, "r²SCAN-D4": 35.6, "LC-ωPBE-D3(BJ)": 23.6}}], "its_clusters_with_outer_waters": [{"hydrogen_bonds_given_to_the_outer_waters": 12, "hydrogen_bonds_taken_from_them": 5, "ωB97M-V_charge_on_them_e": 0.58, "B3LYP-D4_bonds_to_the_centre_Å": {"H₂O": [2.018, 2.023, 2.03, 2.035, 2.403, 2.435]}, "ωB97M-V_chemical_potential_less_that_with_no_outer_waters_kJ_per_mol": -25.5}, {"hydrogen_bonds_given_to_the_outer_waters": 12, "hydrogen_bonds_taken_from_them": 4, "ωB97M-V_charge_on_them_e": 0.6, "B3LYP-D4_bonds_to_the_centre_Å": {"H₂O": [1.963, 1.994, 2.066, 2.082, 2.33, 2.508]}, "ωB97M-V_chemical_potential_less_that_with_no_outer_waters_kJ_per_mol": -27.8}, {"hydrogen_bonds_given_to_the_outer_waters": 12, "hydrogen_bonds_taken_from_them": 4, "ωB97M-V_charge_on_them_e": 0.62, "B3LYP-D4_bonds_to_the_centre_Å": {"H₂O": [2.004, 2.019, 2.022, 2.033, 2.425, 2.428]}, "ωB97M-V_chemical_potential_less_that_with_no_outer_waters_kJ_per_mol": -25.9}]}, {"species": "C₆H₅N₃", "spin": "singlet", "the_ligands'_movable_protons_are_on": {"ring N (like atom 1)": 1}, "most_positive_proton": {"on": "N", "ωB97M-V_charge_e": 0.377, "B3LYP-D4_bond_length_Å": 1.019}, "ωB97M-V_most_negative_donor's_charge_e": -0.27, "ωB97M-V_levels_eV": {"highest filled": -8.981, "lowest empty": 0.652}, "ωB97M-V_dipole_D": 5.94, "ωB97M-V_SMD_solvation_energy_kJ_per_mol": -43.2, "B3LYP-D4_zero_point_energy_kJ_per_mol": 279.1, "symmetry_number": 1, "searched": {"relaxations by the learned potential": 176, "constitutions ranked by DFT": 2, "forms that DFT began to relax": 2}, "its_clusters_with_outer_waters": [{"hydrogen_bonds_given_to_the_outer_waters": 1, "hydrogen_bonds_taken_from_them": 2, "ωB97M-V_charge_on_them_e": -0.08, "ωB97M-V_chemical_potential_less_that_with_no_outer_waters_kJ_per_mol": 19.0}, {"hydrogen_bonds_given_to_the_outer_waters": 1, "hydrogen_bonds_taken_from_them": 2, "ωB97M-V_charge_on_them_e": -0.08, "ωB97M-V_chemical_potential_less_that_with_no_outer_waters_kJ_per_mol": 19.6}, {"hydrogen_bonds_given_to_the_outer_waters": 1, "hydrogen_bonds_taken_from_them": 2, "ωB97M-V_charge_on_them_e": -0.07, "ωB97M-V_chemical_potential_less_that_with_no_outer_waters_kJ_per_mol": 11.4}]}, {"species": "[Cu(C₆H₅N₃)(H₂O)₅]²⁺", "spin": "doublet", "spins_tried": ["doublet"], "ωB97M-V_⟨S²⟩": 0.751, "coordination_number": 6, "shape": "octahedral", "opposite_each_other": ["H₂O and H₂O", "H₂O and H₂O", "H₂O and ring N (like atom 1) of C₆H₅N₃"], "bonds_to_the_centre": [{"donor": "ring N (like atom 1) of C₆H₅N₃", "B3LYP-D4_lengths_Å": [1.978], "ωB97M-V_bond_orders": [0.26]}, {"donor": "H₂O", "B3LYP-D4_lengths_Å": [2.015, 2.081, 2.087, 2.302, 2.329], "ωB97M-V_bond_orders": [0.18, 0.15, 0.15, 0.07, 0.07]}], "ωB97M-V_charges_e": {"Cu": 1.45, "C₆H₅N₃": 0.18, "H₂O, on average": 0.07}, "ωB97M-V_spin_on_the_centre": 0.79, "the_ligands'_movable_protons_are_on": {"ring N (like atom 1)": 1}, "most_positive_proton": {"on": "O", "ωB97M-V_charge_e": 0.442, "B3LYP-D4_bond_length_Å": 0.973}, "ωB97M-V_levels_eV": {"highest filled": -9.404, "lowest empty": -1.06}, "ωB97M-V_dipole_D": 9.96, "ωB97M-V_SMD_solvation_energy_kJ_per_mol": -802.2, "B3LYP-D4_zero_point_energy_kJ_per_mol": 607.0, "symmetry_number": 4, "searched": {"relaxations by the learned potential": 660, "constitutions ranked by DFT": 52, "forms that DFT began to relax": 9}, "other_forms": [{"form": "[Cu(C₆H₅N₃)(H₂O)₄]²⁺", "spin": "doublet", "shape": "square pyramidal", "donors": {"ring N (like atom 1) of C₆H₅N₃": 1, "H₂O": 4}, "the_ligands'_movable_protons_are_on": {"ring N (like atom 1)": 1}, "free_energy_above_it_with_no_outer_waters_kJ_per_mol": {"ωB97M-V": 5.8, "PBE0-D3(BJ)": 2.4, "r²SCAN-D4": 6.0, "LC-ωPBE-D3(BJ)": 0.0}}], "B3LYP-D4_harmonic_wavenumbers_cm⁻¹": "107i 7i 26 51 54 70 91 94 105 116 130 132 140 154 161 164 177 202 211 218 226 283 304 330 346 380 385 430 443 450 478 490 498 520 554 581 627 644 650 653 676 705 777 796 801 890 917 995 1020 1036 1059 1136 1150 1192 1269 1310 1327 1364 1427 1433 1486 1543 1573 1578 1580 1583 1592 1646 1679 3197 3207 3224 3236 3567 3723 3730 3741 3763 3768 3803 3803 3816 3839 3845", "B3LYP-D4_atoms_Å": "Cu 0.000 0.000 0.000; C -4.090 -0.371 0.822; C -5.186 -0.723 1.626; C -4.877 -1.234 2.877; C -3.533 -1.392 3.317; C -2.453 -1.044 2.522; C -2.754 -0.522 1.250; N -1.965 -0.083 0.212; N -2.709 0.306 -0.782; N -3.972 0.143 -0.439; H -6.212 -0.599 1.280; H -5.687 -1.526 3.548; H -3.353 -1.801 4.313; H -1.425 -1.162 2.861; O 1.999 0.103 -0.230; O -0.193 -0.680 -1.963; O 0.308 0.642 1.955; O -0.086 2.223 -0.692; O 0.366 -2.180 0.642; H -4.710 0.397 -1.098; H 2.402 -0.777 -0.328; H 2.280 0.610 -1.011; H -1.019 -0.367 -2.372; H 0.519 -0.367 -2.545; H 1.128 1.159 2.023; H -0.390 1.215 2.314; H 0.778 2.583 -0.945; H -0.644 2.351 -1.476; H 0.090 -2.371 1.552; H -0.139 -2.804 0.097", "its_clusters_with_outer_waters": [{"hydrogen_bonds_given_to_the_outer_waters": 11, "hydrogen_bonds_taken_from_them": 4, "ωB97M-V_charge_on_them_e": 0.5, "B3LYP-D4_bonds_to_the_centre_Å": {"ring N (like atom 1) of C₆H₅N₃": [2.011], "H₂O": [2.012, 2.046, 2.061, 2.383, 2.43]}, "ωB97M-V_chemical_potential_less_that_with_no_outer_waters_kJ_per_mol": -17.9}], "the_first_cluster's_B3LYP-D4_atoms_Å": "Cu 0.000 0.000 0.000; C -4.051 -0.545 1.011; C -5.069 -1.065 1.830; C -4.648 -1.816 2.915; C -3.270 -2.047 3.183; C -2.267 -1.529 2.380; C -2.682 -0.762 1.274; N -1.989 -0.127 0.272; N -2.831 0.436 -0.548; N -4.060 0.203 -0.129; H -6.123 -0.888 1.614; H -5.393 -2.249 3.586; H -3.000 -2.652 4.052; H -1.213 -1.706 2.584; O 2.022 0.203 -0.233; O -0.233 -0.607 -1.955; O 0.224 0.428 1.953; O -0.244 2.304 -0.734; O 0.510 -2.312 0.274; H -4.873 0.583 -0.670; H 2.362 -0.413 -0.923; H 2.294 1.133 -0.453; H -0.595 0.090 -2.550; H 0.594 -0.947 -2.344; H 1.142 0.209 2.250; H 0.064 1.377 2.222; H 0.676 2.650 -0.780; H -0.571 2.248 -1.653; H 0.840 -2.529 1.178; H -0.310 -2.840 0.138; O 2.434 2.837 -0.497; H 2.496 3.226 0.414; H 3.057 3.323 -1.056; O -6.220 1.186 -1.525; H -6.278 0.864 -2.439; H -6.224 2.154 -1.605; O -1.846 -3.667 -0.229; H -2.436 -3.607 0.540; H -1.756 -4.619 -0.393; O 2.820 -0.287 2.401; H 2.848 -0.146 1.432; H 3.296 0.481 2.808; O -2.008 3.599 0.870; H -1.398 3.193 0.203; H -2.079 4.532 0.620; O 3.939 1.940 3.495; H 3.433 2.632 3.004; H 4.868 2.093 3.264; O 1.546 -2.689 2.798; H 2.177 -3.421 2.877; H 2.098 -1.874 2.786; O 2.222 -1.976 -1.826; H 2.923 -2.607 -2.045; H 1.708 -2.364 -1.077; O 2.361 3.692 2.077; H 2.494 4.638 2.243; H 1.423 3.497 2.347; O -0.143 2.944 2.729; H -0.876 3.292 2.162; H -0.442 3.005 3.667; O -1.665 1.461 -2.963; H -2.138 1.651 -3.786; H -2.339 1.205 -2.296; O -0.923 3.078 5.363; H -0.168 2.950 5.960; H -1.535 2.360 5.591"}], "notes_on_the_results": {"doubts": ["[Cu(C₆H₅N₃)(H₂O)₅]²⁺: It has an imaginary wavenumber of 107i cm⁻¹, which was counted as real, so it may not be a minimum."]}, "run_times": ["a search by a learned potential (OrbMol-v2, with a cheap continuum), with single points by B3LYP-D4 in C-PCM water in PySCF, 3 runs (3 to 19 atoms): 18 to 197 s each on 8 vCPUs (AMD EPYC).", "relaxation of the likeliest forms by B3LYP-D4 in C-PCM water, in PySCF (19 atoms): 597 s on 8 vCPUs (AMD EPYC).", "a search by a learned potential (OrbMol-v2, with a cheap continuum), with single points and forces by B3LYP-D4 in C-PCM water in PySCF (19 atoms): 230 s on 8 vCPUs (AMD EPYC).", "relaxation of the likeliest forms by B3LYP-D4 in C-PCM water, in PySCF, 2 runs (3 to 14 atoms): 17 to 103 s each on 4 vCPUs (AMD EPYC).", "vibrations by B3LYP-D4 in C-PCM water, in PySCF, 2 runs (3 to 14 atoms): 5 to 401 s each on 4 vCPUs (AMD EPYC).", "def2-TZVPD single points in PySCF, in four functionals in SMD water, and in ωB97M-V also in C-PCM and a vacuum, 6 runs (3 to 19 atoms): 11 to 409 s each on 4 vCPUs (AMD EPYC).", "vibrations by B3LYP-D4 in C-PCM water, in PySCF, 4 runs (13 to 27 atoms): 98 to 1,750 s each on 16 vCPUs (AMD EPYC, Intel Xeon).", "a search of outer waters by a learned potential (OrbMol-v2, with a cheap continuum), 7 runs (50 to 66 atoms): 794 to 1,634 s each on 32 vCPUs (AMD EPYC).", "relaxation with outer waters by B3LYP-D4 in C-PCM water, in PySCF, 6 runs (50 to 55 atoms): 621 to 1,263 s each on 16 vCPUs (AMD EPYC).", "vibrations with outer waters by B3LYP-D4 in C-PCM water, in PySCF, 21 runs (50 to 66 atoms): 1,050 to 3,533 s each on 32 vCPUs (AMD EPYC, Intel Xeon).", "def2-TZVPD single points in PySCF, in three functionals in SMD water, 6 runs (50 to 55 atoms): 852 to 1,498 s each on 16 vCPUs (AMD EPYC, Intel Xeon).", "a search by a learned potential (OrbMol-v2, with a cheap continuum), with single points by B3LYP-D4 in C-PCM water in PySCF (30 atoms): 938 s on 16 vCPUs (AMD EPYC).", "relaxation of the likeliest forms by B3LYP-D4 in C-PCM water, in PySCF, 2 runs (30 atoms): 342 to 1,586 s each on 16 vCPUs (AMD EPYC).", "a search by a learned potential (OrbMol-v2, with a cheap continuum), with single points and forces by B3LYP-D4 in C-PCM water in PySCF, 2 runs (30 atoms): 708 to 964 s each on 16 vCPUs (AMD EPYC, Intel Xeon).", "def2-TZVPD single points in PySCF, in four functionals in SMD water, and in ωB97M-V also in C-PCM and a vacuum, 4 runs (27 to 30 atoms): 1,258 to 1,412 s each on 8 vCPUs (AMD EPYC).", "vibrations by B3LYP-D4 in C-PCM water, in PySCF (30 atoms): 1,000 s on 32 vCPUs (Intel Xeon).", "relaxation with outer waters by B3LYP-D4 in C-PCM water, in PySCF (66 atoms): 1,420 s on 32 vCPUs (AMD EPYC).", "def2-TZVPD single points in PySCF, in three functionals in SMD water (66 atoms): 1,719 s on 32 vCPUs (AMD EPYC)."]}